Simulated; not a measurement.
{"formula": "Sr2Pt4CuSn3", "space_group": "P-4m2", "property": "optical response and colour of a metal", "method": {"name": "r²SCAN", "program": "dft", "known_error": "In our tests on 21 metals, its reflectance near 633 nm missed the measured one by 4 percentage points in the median, but by 19 to 28 in copper, TiN and AuAl₂, and in an earlier test by 38 in VN."}, "notes": ["The spectrum is that of independent particles, without local fields or spin–orbit coupling. The free electrons' damping isn't calculated, but taken as 0.1 eV. The transitions between bands are smeared by 0.1 eV, and their lifetimes, which would smooth peaks and dips, are left out.", "A reflectance is a flat surface's at normal incidence, and the colour is that of its mirror reflection in daylight. They and ε are means over polarisations. The film is free-standing and has that mean ε, and the sunlight is AM1.5G. The sphere is far smaller than the wavelength, and a value for a range is a mean over photon energy. The dip is the lowest clear local minimum from 390 to 750 nm, and its place is only rough.", "The lowest plasmon is taken as the first energy at which ε₁ rises through zero with an ε₂ under 2, or under 5 if that zero is sharp. The strongest peak of energy loss can lie far higher. Over 8 eV ε₁ often grazes zero, so the plasmon can be many eV wide, and another zero could have counted. Its energy hasn't been tested against measurement."], "values": {"unscreened_plasma_energy_of_free_electrons_eV": 4.65, "least_unscreened_plasma_energy_over_polarisations_eV": 3.54, "polarisation_of_plasmon_and_onset": "across c", "lowest_plasmon_eV": 12.23, "interband_onset_eV": null, "reflectance_percent": {"450 nm": 46, "550 nm": 50, "633 nm": 56, "650 nm": 59}, "permittivity_at_633_nm": {"ε1": -5.6, "ε2": 9.7}, "dip_in_reflectance": {"wavelength_nm": 560, "reflectance_percent": 49}, "interband_ε2": {"0.5 eV": 76, "0.75 eV": 41, "1 eV": 24, "1.25 eV": 20, "1.5 eV": 18, "2 eV": 9.4, "3 eV": 8.0, "5 eV": 5.5}, "plasmonic_quality_−ε1/ε2_at_633_nm": 0.58, "colour_CIELAB": {"L*": 77, "a*": -1, "b*": 4, "C*": 5}, "sunlight_absorbed_by_an_opaque_piece_percent": 37, "daylight_through_a_10_nm_film_percent": 38, "width_of_hyperbolic_range_eV": 0.0, "absorption_of_a_small_sphere_in_water_um2_per_um3": {"400 to 700 nm": 27, "700 to 1350 nm": 6.2}, "mean_interband_ε2_from_800_to_2500_nm": 31}, "structure": {"cell": {"a": 4.539, "c": 10.741}, "sites": [["Sr", "2g", 0, 0.5, 0.2563], ["Pt", "1a", 0, 0, 0], ["Pt", "1b", 0.5, 0.5, 0], ["Pt", "2g", 0, 0.5, 0.6256], ["Cu", "1c", 0.5, 0.5, 0.5], ["Sn", "1d", 0, 0, 0.5], ["Sn", "2g", 0, 0.5, 0.8706]], "relaxed_in": "r²SCAN", "starting_structure": "a calculated one from the Alexandria database"}, "ground_state": {"method": "r²SCAN", "program": "dft", "energy_above_hull_meV_per_atom": 44, "magnetic_order": "none"}, "notes_on_the_results": {"notes": ["The free electrons' plasma energy is 4.65 eV (5.1 across c and 3.5 along c). The plasmon is given for light polarised across c, where the crystal conducts best. That polarisation's ε₁ first rises through zero at 2.23 eV, but with an ε₂ of 11 that is too damped to count as a plasmon. The lowest zero that is sharp, or has little loss, is the plasmon at 12.23 eV.", "Up to 8 eV, the mean ε₂ of the transitions between bands has a local peak of 6.0 at 5.4 eV. For light polarised across c, the ε₂ of the transitions between bands is already over 1 at 0.3 eV, the lowest energy that is looked at, so no onset is given. A clear window, in which it stays under 1 just above the plasmon, is looked for only where the plasmon lies under 5 eV.", "At 633 nm, by axis, ε is −3.7 + 9.1i across c and −9.5 + 11i along c. Depending on the polarisation, it reflects 51% across c and 66% along c, a contrast of 15 points.", "The absorption of a small sphere of it in water has no strong, clear peak between 0.5 and 5 eV, but rises to 58 μm² per μm³ by 5 eV. The sphere's plasmon needs ε₁ near −3.5 and a small ε₂.", "From 6.26 eV to 7.21 eV, ε₁ is negative for one polarisation and positive for another, and that is the widest of several such stretches. But to count as hyperbolic it has to be larger in size than ε₂ in both, and no such range is 0.05 eV wide. Within that stretch it comes nearest at 6.70 eV, where ε is 0.46 + 4.0i across c and −0.44 + 3.6i along c."]}, "run_times": {"this_property": ["r²SCAN single point with independent-particle optics (10 atoms, 256 k-points, 128-point k-mesh for the optics, 174 bands, k·p interpolation between the k-points): 2.3 min on 4 vCPUs (AMD EPYC)."]}}